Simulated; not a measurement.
{"formula": "CoTe2", "space_group": "P-3m1", "property": "relaxed structure and formation energy", "method": {"name": "r²SCAN+rVV10", "program": "dft", "known_error": "On layered crystals in our tests, it missed measured formation enthalpies by 0.08 eV per atom and volumes by 1.9% on average. Its competing phases and elements may have used any of our builds. Put on one zero, their energies agreed within 0.13 meV per atom in nine of ten, but about one magnetic run in fifty ended in another state."}, "notes": ["A learned potential took the relaxation's first steps, and DFT finished it. No distortion of lower symmetry was looked for, except any that an order of spins or orbitals brings, so the crystal may be unstable against one.", "The values with spin–orbit coupling rest on a further run, with no atom moved. All the others leave it out.", "The hull is built from a list of measured and predicted phases of these elements, in the same method. Most of those were relaxed by a learned potential and then loosely by DFT, which in a few left the potential's cell as it was.", "In our tests the cohesive energies of 22 transition metals missed by 0.4 eV per atom on average, and a compound carries its elements' errors in proportion.", "The states at the Fermi level are averaged over about 0.1 eV.", "A real form can lie above another if it is made at high pressure or temperature. DFT can also misrank two forms, as r²SCAN puts rutile above anatase, and hcp Co above bcc."], "structure": {"cell": {"a": 3.748, "c": 5.542}, "sites": [["Co", "1a", 0, 0, 0], ["Te", "2d", "1/3", "2/3", 0.2382]], "relaxed_in": "r²SCAN+rVV10", "before_relaxation": {"source": "a calculated one from the Materials Project", "space_group": "P-3m1", "cell": {"a": 3.757, "c": 5.628}, "sites": [["Co", "1a", 0, 0, 0], ["Te", "2d", "1/3", "2/3", 0.2354]]}}, "values": {"formation_energy_eV_per_atom": -0.171, "energy_above_hull_meV_per_atom": 21, "cohesive_energy_eV_per_atom": 3.5, "band_gap_eV": 0.0, "states_at_fermi_level_per_eV_per_atom": 0.45, "unenhanced_sommerfeld_coefficient_mJ_per_K2_per_mol_of_atoms": 1.05, "density_g_per_cm3": 7.74, "volume_Å3_per_atom": 22.47, "magnetic_order": "none", "formation_energy_with_spin_orbit_eV_per_atom": -0.17, "band_gap_with_spin_orbit_eV": 0.0, "states_at_fermi_level_with_spin_orbit_per_eV_per_atom": 0.45, "dimensions_of_bonding": 2, "is_polar": false, "nearest_neighbours_Å": {"Co–Te": 2.53}, "neighbours": {"Co": "6 Te at 2.53 Å [CoTe₆ octahedron, angles 85 to 95°]", "Te": "3 Co at 2.53 Å"}, "shortest_distances_of_other_pairs_Å": {"Co–Co": 3.75}, "lowest_mixture_of_other_formulas": [{"formula": "Co19Te34", "space_group": "P-1", "share_of_atoms": 0.707, "formation_energy_eV_per_atom": -0.164, "structure_is_from": "the Materials Project"}, {"formula": "Co3Te8", "space_group": "R-3", "share_of_atoms": 0.293, "formation_energy_eV_per_atom": -0.129, "structure_is_by_analogy": true}], "energy_above_that_mixture_meV_per_atom": -18}, "measured": ["Measured on CoTe2 (Pnnm): Sommerfeld coefficient 4.15 mJ/(K² mol of atoms) (below 7 K, from the heat capacity, on a single crystal).", "Measured on CoTe2 (Pnnm): band gap 0 eV (a metal, no gap).", "Measured on CoTe2 (marcasite, Pnnm): cohesive energy 3.1 eV per atom (atomization enthalpy at 298 K, emf cell).", "Measured on CoTe2 (marcasite, Pnnm): density 8 g/cm³ (from X-ray cell).", "Measured on CoTe2 (Pnnm): formation enthalpy -19.5 kcal/mol (measured at 603-723 K, corrected to 298 K with estimated heat capacity change, emf cell).", "Measured on CoTe2 (Pnnm): volume 21.60 Å³/atom (diffraction)."], "notes_on_the_results": {"notes": ["Through its 6 Te, Co shares edges with 6 Co.", "The strongest bonds, judged by their lengths, form layers, and the shortest contact between those is Te–Te at 3.62 Å.", "The formation energy is relative to ferromagnetic fcc Co (lower in r²SCAN+rVV10 than its usual form) and trigonal Te.", "The crystal lies 21 meV per atom above another structure of this formula, a measured one (COD 1011357) in space group Pnnm. That structure has a formation energy of −0.192 eV per atom and 22.0 Å³ per atom, and is listed with 6 atoms in its primitive cell. On its own mesh of k-points, that structure's gap is zero in r²SCAN+rVV10 (a full calculation may find another magnetic order, and a gap that differs by about 1 eV).", "The relaxed crystal is itself among the listed phases, one from the Materials Project, and the Materials Project or the COD lists a sample in its space group.", "No lower state came from starting with parallel or opposed spins."]}, "run_times": {"relaxation_and_ground_state": ["r²SCAN+rVV10 single point, 9 runs: from 6 s (3 atoms, 576 k-points, light settings) to 9 s (6 atoms, 225 k-points, spin-polarised, light settings) on 4 vCPUs (AMD EPYC), summing to 68 s.", "r²SCAN+rVV10 single point, 4 runs (6 atoms, 288 k-points, spin-polarised, light settings): 5 to 8 s each on 16 vCPUs (AMD EPYC), summing to 26 s.", "r²SCAN+rVV10 relaxation (3 atoms, 700 k-points, 7 steps): 12 s on 4 vCPUs (AMD EPYC).", "r²SCAN+rVV10 relaxation (3 atoms, 3,600 k-points, 5 steps): 9 s on 16 vCPUs (AMD EPYC).", "r²SCAN+rVV10 single point with band energies (3 atoms, 756 k-points, bands at 352 k-points): 9 s on 4 vCPUs (AMD EPYC).", "r²SCAN+rVV10 single point with density of states (3 atoms, 2,304 k-points): 10 s on 4 vCPUs (AMD EPYC).", "r²SCAN+rVV10+SOC single point with density of states (3 atoms, 2,304 k-points): 9 s on 16 vCPUs (AMD EPYC).", "Together these used 18 vCPU-minutes."]}}